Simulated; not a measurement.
{"formula": "LaPtIn", "space_group": "P-62m", "property": "phonon-limited electrical resistivity", "method": {"name": "Harmonic phonons and their coupling to the electrons by linear response in PBEsol, with spin–orbit coupling, and then the Boltzmann equation, whose result our own script scales to the converged plasma energy", "program": "dft", "known_error": "In our tests on 16 heavy metals it gave 0.6 to 1.3 times the measured resistivities, and typically 0.85 times."}, "notes": ["The mesh of phonons stands for a supercell 12 Å wide. The electrons' smearing of 0.4 eV, with which the phonons were calculated, can hide a weak charge-density wave. For the sums over the Fermi surface, the phonons and their coupling were interpolated onto a much denser mesh.", "The resistivity that is given without an axis is the inverse of the conductivity's mean over directions, the mean free path is a mean too, and the plasma energy a root mean square.", "In our tests on 19 superconductors, which were without spin–orbit coupling, λ in PBEsol missed the value inferred from experiment by a factor of 1.4 on average.", "It's in PBEsol since we don't run r²SCAN's linear response with spin–orbit coupling."], "caution": "Some of these results are doubtful; see the notes after them.", "values": {"resistivity_300K_microohm_cm": 66, "resistivity_by_axis_300K_microohm_cm": {"a": 86, "c": 45}, "resistivity_rise_300K_percent_per_K": 0.34, "resistivity_77K_microohm_cm": 14, "resistivity_of_8nm_wire_along_best_of_three_axes_300K_microohm_cm": 57, "current_weighted_mean_free_path_300K_nm": 3.8, "drude_lifetime_300K_fs": 8.7, "electronic_thermal_conductivity_by_wiedemann_franz_300K_W_per_m_K": 11, "plasma_energy_eV": 2.9, "plasma_energy_by_axis_eV": {"a": 2.5, "c": 3.6}, "root_mean_square_fermi_speed_1e6_m_per_s": 0.34, "states_of_both_spins_at_fermi_level_per_eV_per_atom": 0.67, "electron_phonon_coupling_lambda": 0.43, "transport_electron_phonon_coupling": 0.46, "phonon_energy_below_which_half_of_the_transport_coupling_lies_meV": 10, "phonon_energy_below_which_half_of_the_resistivity_at_77K_lies_meV": 9.9}, "structure": {"cell": {"a": 7.774, "c": 4.129}, "sites": [["La", "3f", 0.4135, 0, 0], ["Pt", "1a", 0, 0, 0], ["Pt", "2d", "1/3", "2/3", 0.5], ["In", "3g", 0.7535, 0, 0.5]], "relaxed_in": "r²SCAN", "starting_structure": "a calculated one from the Materials Project"}, "ground_state": {"method": "r²SCAN", "program": "dft", "energy_above_hull_meV_per_atom": 0, "magnetic_order": "none"}, "notes_on_the_results": {"notes": ["The values aren't for the structure given, but for the one to which it relaxes again in PBEsol without spin–orbit coupling, where its volume is 3.3% smaller.", "In μΩ cm, the resistivity is 1207 times the transport coupling, λ_tr, over the square of the plasma energy in eV, times 0.98 for how fully 300 K excites the phonons, and times 1.02 for the rest: the current favours the states that scatter least, and the bands change within kT of the Fermi level. The rise with temperature and the value at 77 K are by Ziman's formula, which at 77 K lay 10 to 80% above the full Boltzmann equation in our tests.", "The wire is a square one along c, the best of three directions at right angles, whose walls scatter every electron diffusely. Wires in other directions may differ: in our two tests on cubic metals, they gave up to 7% more in NiAl, and about twice as much in ReO₃.", "The mean free path isn't scaled to the converged plasma energy, and its convergence with the mesh for the Fermi surface wasn't checked. With an eighth of the points on the mesh for the Fermi surface, the resistivity comes out within 1%, and the wire's differs by 2%. The full mesh's density of states is within 3% of the converged one. The phonons' own mesh wasn't refined. At q = (0, 0, 0.5) and q = (0.5, 0, 0.5) in the reciprocal axes of the cell that is given, where a distortion would double the primitive cell, the phonons are merely interpolated, so an instability there could be missed.", "The remaining notes are on the crystal's structure and ground state.", "Learned potentials relaxed some other structures of this formula and put them higher, and DFT didn't calculate them, so one may still be lower."]}, "run_times": {"this_property": ["PBEsol single point, 2 runs (9 atoms): 7 s (54 k-points) and 23 s (588 k-points) on 4 vCPUs (AMD EPYC).", "PBEsol relaxation (9 atoms, 225 k-points, 5 steps): 24 s on 4 vCPUs (AMD EPYC).", "PBEsol relaxation (9 atoms, 588 k-points, 4 steps): 11 s on 16 vCPUs (AMD EPYC).", "PBEsol+SOC DFPT electron–phonon coupling with its ground state, Boltzmann resistivity and Eliashberg equations (9 atoms, 324 k-points, 12-point q-mesh, 6,144-point fine k- and q-mesh): 48 min on 60 vCPUs (Intel Xeon).", "Together these used 48 vCPU-hours."]}}